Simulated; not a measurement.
{"material": "amorphous Zn₆₂Sn₃₈ oxide", "family": "amorphous oxide semiconductors", "design": {"base": "Sn", "second": "Zn", "second_percent": 62, "third": null, "third_percent": 0, "fourth": null, "fourth_percent": 0}, "nominal_atomic_percent": {"O": 57.98, "Sn": 15.97, "Zn": 26.05}, "method": "One cell of this glass, which learned potentials quenched from the melt and DFT then relaxed. One cell's values scatter about the glass's. Springs kept the hot anions from pairing. So fast a quench leaves more disorder than a real glass has, and the composition may really crystallise or unmix. VASP then calculated the cells in r²SCAN+rVV10 at one k-point, without spin. A cell counts as relaxed if no force is over 0.15 eV/Å. A learned potential proposes how the ions follow a strain or a field, and directions in which it slides are pinned. That can leave one cell's modulus a fifth too high. The moduli are Voigt's averages, an upper bound. Neighbours are counted within 1.32 times the cation's usual distance to its three nearest anions, and their means are over the cations. The mean bond length averages each kind of bond's median. The formation energy is from the elements' crystals and molecules, whose runs had their own cutoff and k-meshes, with no correction. The electrons' responses are plain r²SCAN's. ε∞ is from our DFT code, by perturbation theory on a 3×3×3 mesh, with the cells as VASP had relaxed them. The ions' part of κ is VASP's, with Born charges from a finite field at one k-point. The spectrum is VASP's, of independent electrons on a 3×3×3 mesh, with the empty bands raised by HSE06's shift. Tauc's line is fitted where α is 30,000 to 200,000 per cm, and no gap is given where it ends well below the cells' lowest transitions. The index is at 633 nm, from our DFT code's ε∞, with that spectrum's dispersion.", "check_against_measurements": {"summary": "Against measurements on dense films and bulk glasses of oxides and oxynitrides, this method's mean error, and its root-mean-square error in a change, were: density 1% low and 5% (45 cases); Young's modulus 18% low and 21% (29 cases); index 1% high and 3% (34 cases); dielectric constant κ 3% low and 37% (76 cases); Tauc gap 13% low and 23% (31 cases, and 1 with no value). Over amorphous materials of all sorts, they were 1% high and 2% for 50 bond lengths, and 1% high and 13% for 53 coordination numbers. No formation energy or thermal conductivity was compared. Those cases had ε∞ from VASP's finite field at one k-point, so the index and κ with our DFT code's ε∞ haven't been compared with measurements.", "properties": {"density": {"bar": "met", "least_change_taken_as_resolved": "12%"}, "Young's modulus": {"bar": "missed, with an error in a change of 21% (23% among films), against a bar of 11% and 64% for predicting no change", "least_change_taken_as_resolved": "26%"}, "refractive index": {"bar": "missed, with an error in a change of 4.1% among films, against a bar of 3.5% and 19% for predicting no change", "least_change_taken_as_resolved": "7%"}, "dielectric constant κ": {"bar": "missed, with an error in a change of 37% (45% among films), against a bar of 15% and 90% for predicting no change", "least_change_taken_as_resolved": "57%"}, "mean bond length": {"bar": "missed, with an error in a change of 2.7% among films, against a bar of 2% and 22% for predicting no change", "least_change_taken_as_resolved": "4%"}, "mean coordination number": {"bar": "missed, with an error in a change of 13% (15% among films), against a bar of 10% and 69% for predicting no change", "least_change_taken_as_resolved": "17%"}}}, "atoms_in_the_cell": {"O": 58, "Sn": 16, "Zn": 26}, "density_g_per_cm3": 6.185, "youngs_modulus_gpa": 118.87, "mean_coordination": 5.048, "mean_bond_length_angstrom": 2.03, "formation_energy_ev_per_atom": -1.666, "static_dielectric_constant": 15.037, "refractive_index": 2.155, "bulk_modulus_gpa": 108.796, "shear_modulus_gpa": 45.098, "electronic_dielectric_constant": 4.352, "hse06_gap_between_levels_at_gamma_ev": 1.87, "failures": [], "structure_from_the_learned_potential": {"cubic_cell_side_angstrom": 10.686, "positions_angstrom": {"O": [[7.911, 8.893, 6.531], [6.745, 6.413, 4.761], [4.125, 1.4, 1.683], [3.048, 3.897, 7.691], [2.947, 8.126, 4.411], [0.266, 4.95, 8.157], [3.254, 9.329, 1.983], [3.998, 9.16, 9.533], [7.344, 2.606, 1.827], [7.425, 3.677, 4.68], [8.228, 2.365, 8.402], [1.768, 5.194, 5.652], [5.633, 1.254, 3.947], [4.951, 4.299, 0.7], [3.246, 0.17, 4.235], [6.064, 10.19, 1.323], [8.336, 0.078, 3.067], [10.108, 3.111, 6.099], [2.284, 7.176, 8.223], [9.568, 5.931, 4.702], [4.834, 0.715, 6.811], [0.449, 8.764, 4.684], [7.466, 5.779, 7.145], [8.511, 8.696, 0.83], [1.416, 5.987, 3.028], [10.412, 7.568, 6.867], [2.5, 3.711, 10.389], [7.615, 1.013, 5.802], [4.481, 3.615, 4.954], [5.216, 2.228, 9.729], [0.569, 2.31, 8.476], [10.351, 0.387, 5.58], [2.031, 2.277, 5.547], [0.857, 8.971, 9.812], [0.585, 5.919, 10.559], [4.719, 6.097, 6.306], [2.054, 0.732, 10.622], [7.678, 4.941, 10.212], [6.938, 10.653, 8.968], [1.885, 10.357, 7.553], [5.072, 8.633, 6.616], [8.484, 8.182, 3.864], [9.184, 7.476, 9.247], [9.94, 0.488, 0.126], [5.885, 3.628, 7.597], [6.651, 7.91, 9.434], [4.695, 5.886, 9.028], [3.355, 6.545, 0.855], [5.782, 9.116, 3.862], [9.548, 2.479, 3.457], [6.625, 7.136, 1.706], [10.21, 3.19, 0.64], [0.737, 8.485, 1.959], [0.946, 0.684, 2.749], [8.989, 5.885, 1.662], [9.697, 10.604, 8.188], [2.283, 3.427, 2.607], [4.346, 6.039, 3.463]], "Sn": [[4.276, 3.986, 9.275], [0.581, 3.949, 9.87], [4.845, 7.511, 4.831], [5.57, 2.472, 0.989], [6.044, 4.637, 5.805], [9.26, 1.456, 6.904], [7.899, 6.887, 0.029], [7.585, 1.813, 3.849], [1.724, 9.587, 3.395], [7.362, 9.051, 2.419], [0.388, 7.058, 8.796], [4.675, 10.516, 2.801], [8.532, 7.098, 5.968], [1.234, 3.604, 6.862], [3.972, 1.734, 5.316], [0.8, 0.327, 9.156]], "Zn": [[2.61, 9.571, 0.16], [7.639, 4.265, 8.438], [8.176, 9.04, 8.469], [6.363, 10.086, 6.08], [8.548, 4.056, 1.039], [10.309, 9.299, 0.654], [3.501, 7.233, 9.767], [2.888, 4.595, 4.058], [2.865, 7.241, 2.587], [7.99, 6.317, 3.234], [2.496, 4.843, 1.35], [0.576, 1.724, 4.381], [5.106, 5.984, 1.631], [3.002, 5.837, 7.098], [0.781, 6.72, 4.78], [0.593, 9.395, 6.532], [8.444, 0.857, 9.742], [0.142, 6.572, 1.722], [6.156, 1.632, 8.043], [5.78, 9.577, 10.132], [3.707, 9.715, 7.626], [10.073, 1.523, 1.761], [5.809, 7.041, 7.88], [2.227, 1.899, 1.476], [9.375, 9.788, 4.497], [9.394, 4.079, 4.572]]}}, "structure_relaxed_by_dft": {"cubic_cell_side_angstrom": 10.672, "positions_angstrom": {"O": [[7.912, 8.895, 6.515], [6.734, 6.413, 4.753], [4.111, 1.4, 1.682], [3.041, 3.883, 7.683], [2.934, 8.114, 4.427], [0.255, 4.943, 8.15], [3.254, 9.306, 1.989], [3.994, 9.142, 9.522], [7.335, 2.59, 1.82], [7.414, 3.687, 4.658], [8.227, 2.369, 8.403], [1.754, 5.185, 5.65], [5.626, 1.253, 3.947], [4.939, 4.278, 0.701], [3.236, 0.177, 4.23], [6.059, 10.189, 1.316], [8.324, 0.086, 3.063], [10.087, 3.119, 6.093], [2.279, 7.173, 8.206], [9.559, 5.933, 4.68], [4.823, 0.714, 6.808], [0.436, 8.754, 4.684], [7.462, 5.775, 7.131], [8.502, 8.684, 0.828], [1.43, 5.973, 3.025], [10.396, 7.549, 6.856], [2.497, 3.7, 10.375], [7.605, 1.03, 5.802], [4.472, 3.614, 4.939], [5.209, 2.209, 9.707], [0.567, 2.299, 8.466], [10.345, 0.398, 5.576], [2.028, 2.272, 5.549], [0.858, 8.952, 9.805], [0.592, 5.907, 10.553], [4.707, 6.088, 6.291], [2.059, 0.728, 10.604], [7.66, 4.927, 10.199], [6.93, 10.643, 8.951], [1.883, 10.346, 7.542], [5.073, 8.62, 6.608], [8.467, 8.178, 3.86], [9.171, 7.452, 9.234], [9.923, 0.481, 0.126], [5.88, 3.62, 7.576], [6.639, 7.899, 9.427], [4.696, 5.87, 9.006], [3.354, 6.539, 0.845], [5.767, 9.102, 3.847], [9.537, 2.477, 3.453], [6.612, 7.136, 1.701], [10.186, 3.168, 0.631], [0.742, 8.468, 1.967], [0.947, 0.673, 2.742], [8.975, 5.873, 1.654], [9.685, 10.58, 8.175], [2.259, 3.41, 2.61], [4.343, 6.036, 3.453]], "Sn": [[4.276, 3.973, 9.259], [0.579, 3.94, 9.862], [4.836, 7.506, 4.824], [5.565, 2.45, 0.975], [6.034, 4.635, 5.79], [9.256, 1.46, 6.903], [7.885, 6.874, 0.027], [7.574, 1.818, 3.848], [1.721, 9.575, 3.405], [7.352, 9.045, 2.413], [0.389, 7.045, 8.788], [4.666, 10.505, 2.797], [8.52, 7.094, 5.95], [1.226, 3.6, 6.857], [3.968, 1.735, 5.312], [0.799, 0.321, 9.144]], "Zn": [[2.608, 9.542, 0.166], [7.64, 4.268, 8.42], [8.177, 9.03, 8.459], [6.356, 10.083, 6.092], [8.531, 4.038, 1.041], [10.297, 9.286, 0.663], [3.509, 7.22, 9.744], [2.866, 4.594, 4.047], [2.869, 7.244, 2.575], [7.972, 6.305, 3.221], [2.494, 4.837, 1.352], [0.589, 1.73, 4.365], [5.103, 5.966, 1.625], [2.998, 5.833, 7.085], [0.783, 6.723, 4.782], [0.579, 9.383, 6.534], [8.427, 0.863, 9.74], [0.145, 6.563, 1.73], [6.161, 1.634, 8.024], [5.772, 9.567, 10.115], [3.701, 9.695, 7.618], [10.053, 1.504, 1.767], [5.81, 7.038, 7.866], [2.214, 1.896, 1.467], [9.36, 9.786, 4.499], [9.39, 4.086, 4.553]]}}, "run_times": ["r²SCAN response to a field in our DFT code, 4 runs (100 atoms): 29 to 33 s each on one H100."]}